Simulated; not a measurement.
{"title": "Co-reactant's ligand exchange, on hydroxylated bixbyite In₂O₃(111), with 3.4 bridging OH per nm²: first In(NMe₂)₃ monomer binds at O–H and loses NMe₂ as HNMe₂; and in this step H₂O replaces the grafted group's NMe₂ with OH, releasing HNMe₂", "sort": "co-reactant's ligand exchange", "process": "Steps of this sort occur in a co-reactant's half-cycle of atomic layer deposition. These molecules and this surface are one of many combinations that were calculated for comparison, and need not be a working process.", "equation": "O–In(NMe₂)₂* + H₂O → O–In(NMe₂)(OH)* + HNMe₂", "notation": "A star marks what is bound to the surface. The atoms before a grafted atom count the surface's hydrogens that its ligands have taken, and it may be bonded to more. NMe₂ is dimethylamido.", "surface": "hydroxylated bixbyite In₂O₃(111), with 3.4 bridging OH per nm², carrying the product of O–H* + In(NMe₂)₃ → O–In(NMe₂)₂* + HNMe₂. Its In atom is bonded to two O of the face's own", "molecules": ["In(NMe₂)₃, tris(dimethylamido)indium", "H₂O, water", "HNMe₂, dimethylamine"], "series": [{"series": "on several surfaces: first In(NMe₂)₃ monomer binds at X–H and loses NMe₂ as HNMe₂; and in this step H₂O replaces the grafted group's NMe₂ with OH, releasing HNMe₂", "what_changes": "the surface", "here": "hydroxylated bixbyite In₂O₃(111), with 3.4 bridging OH per nm²"}, {"series": "on hydroxylated bixbyite In₂O₃(111), with 3.4 bridging OH per nm²: first InL₃ binds at O–H and loses L as HL; and in this step H₂O replaces the grafted group's L with OH, releasing HL", "what_changes": "the ligand L", "here": "NMe₂"}], "method": {"slab": "The slab was cut from the bulk crystal, with 3 trilayers, of which the lowest is held. Water was split on it, at places that were sought with the learned potential PET-MAD and ranked in r²SCAN+rVV10. Its back has the same ending, which is held too. The cell has r²SCAN+rVV10's own lattice constants. For this record DFT relaxed all but the 49 held atoms of the slab's 156 (In₄₉C₄H₂₃N₂O₇₈), in a periodic cell of 14.32 by 14.32 Å at 120° (1.78 nm²) that is 27.5 Å high.", "dft": "Plane-wave PAW DFT in our DFT code, with a cutoff of 540 eV (around which the plane waves fade out), the Γ point alone, Gaussian smearing of 0.01 eV and a dipole correction. Each gas is one molecule in a box, at the same cutoff. Structures were converged on r²SCAN+rVV10's own forces, to 0.03 eV/Å unless a doubt says otherwise, by our optimiser, in which a learned potential only chooses the next point. Each energy is then a single point with a search for lower electronic states, magnetic ones included. The values in HSE06-D3(BJ), rev-vdW-DF2, RPBE and ωB97M-V are such single points on r²SCAN+rVV10's structures, and not those methods' own minima or saddles. RPBE has no dispersion term, so can put a state that dispersion binds, as it does a large adsorbed molecule, far too high.", "search": "Paths were searched with the potential PET-MAD (PET-MAD-S 1.6, learned from r²SCAN without spin), with D3(BJ) added. From 4 choices of reacting atoms it relaxed 228 poses with the bonds half made, tried to climb from 20 of them to saddles, and drove the bonds from 20 other starts, and found 27 paths, repeats included. The choices were of these sorts: at the grafted In, with the molecule's hydrogen going straight to the NMe₂; at the grafted In, with the molecule's proton passed on by an OH bonded to three In; at the grafted In, with the molecule's proton passed on by an OH bonded to two In. A second learned potential made 135 further searches for saddles and relaxed 200 poses of the adsorbed gas. 5 of the lowest paths were then tried in DFT. The record gives one that runs downhill from the gas if there is one, and otherwise the lowest, preferring those without side reactions. Each saddle has a negative curvature in DFT, and was followed down on both sides. A lower path, or another reaction altogether, may exist. Any barrier between the gas and the path's start wasn't searched for in DFT.", "zero_point_terms": "They are harmonic, from the vibrations of 15 atoms at and around the reacting bonds, with all the others held. Each is for r²SCAN+rVV10's own states, and needn't suit a method whose value is between others. None is given for a value whose free molecule isn't wholly among those atoms.", "warnings": "The optimiser's points go through the program's interface for dynamics, which can warn of a trajectory's energy whenever the search jumps to an unrelated structure. A real change of electronic state at a given structure shows against its single point, and is then listed as a doubt."}, "known_errors": ["This sort of step missed our check against measurements. Against 4 measured apparent activation energies, of silanes with silica's OH and of water with Al–CH₃, with zero-point terms added, r²SCAN+rVV10 was off by 0.27 eV on average (31% of their mean size), and too low in 2. On the same structures the error was 0.26 eV (30%) in HSE06-D3(BJ), 0.28 eV (33%) in rev-vdW-DF2, 0.48 eV (56%) in RPBE. Of 5 differences over 0.3 eV between those cases, r²SCAN+rVV10 had the right sign in 3, and was off by 0.45 eV (55%) on average. One reference was measured in supercritical CO₂, and one is our slope through two measured rates. No barrier of a metal precursor, or on a nitride, was checked. As a rough test of energies, one molecule's ligand exchanges in r²SCAN+rVV10 released this share of a whole cycle's measured heat, which includes the film's condensation: 72% for Al₂O₃.", "In 97 random steps of this kind, searched with one potential, a second search with twice the tries found a path more than 0.1 eV lower, or one with no barrier, in 16, where barriers averaged 0.9 eV. Three slower ones hadn't ended, and neither search can find a mechanism that wasn't among its routes.", "On our structures, mostly of non-metals, VASP's single points repeated 133 of r²SCAN+rVV10's barriers to 0.008 eV on average (1% of their mean size), and 159 reaction energies to 0.012 eV (1%). A finer k-mesh moved such values by under 0.01 eV on average (under 1%), and by 0.17 eV at most.", "Energies are electronic ones, extrapolated to no smearing, with no zero-point, thermal or entropy terms and no spin–orbit coupling. They hold for this slab and coverage, and the slab's size wasn't varied for this case."], "doubts": ["Some of these results are doubtful; see the notes after them."], "reacting_bonds": {"site_and_mechanism": "at the grafted In, with the molecule's proton passed on by an OH bonded to three In", "bonds_to_form": ["In138–O157", "H158–O129", "H135–N149"], "bonds_to_break": ["O157–H158", "O129–H135"], "bonds_free_to_break_or_stay": ["In138–N149"]}, "outcome": "Two saddles were found on the path. The path's largest rise is from the adsorbed complex to the products apart.", "values": [{"quantity": "barrier", "definition": "The energy of saddle 2 less that of the adsorbed complex. It's the path's largest rise from a minimum to a later saddle. The path itself starts 0.59 eV above the latter, and no barrier between those two was calculated. In RPBE, another of the path's saddles or minima gives a larger value, which is the one given.", "eV": {"r²SCAN+rVV10": 0.77, "HSE06-D3(BJ)": 0.78, "rev-vdW-DF2": 0.63, "RPBE": 0.49, "ωB97M-V": 0.8}, "agreement": "The slab's 4 methods with dispersion span 0.17 eV, or 22% of r²SCAN+rVV10's value.", "zero_point_term_to_add_eV": {"r²SCAN+rVV10": 0.04}}, {"quantity": "saddle's energy from the gas", "definition": "The energy of saddle 2 less that of the reactants apart. It's negative where the saddle lies below the gas's level. In RPBE, another of the path's saddles or minima gives a larger value, which is the one given.", "eV": {"r²SCAN+rVV10": -0.56, "HSE06-D3(BJ)": -0.44, "rev-vdW-DF2": -0.5, "RPBE": -0.16, "ωB97M-V": -0.48}, "agreement": "The slab's 4 methods with dispersion agree on the sign, and span 0.12 eV, or 21% of r²SCAN+rVV10's value. RPBE, without dispersion, has the same sign as r²SCAN+rVV10.", "zero_point_term_to_add_eV": {"r²SCAN+rVV10": 0.13}}, {"quantity": "reverse barrier", "definition": "The energy of saddle 2 less that of the path's end. It's the largest such rise on the way back from the path's end. In RPBE, another of the path's saddles or minima gives a larger value, which is the one given.", "eV": {"r²SCAN+rVV10": 0.42, "HSE06-D3(BJ)": 0.36, "rev-vdW-DF2": 0.28, "RPBE": 0.19, "ωB97M-V": 0.44}, "agreement": "The slab's 4 methods with dispersion span 0.16 eV, or 38% of r²SCAN+rVV10's value.", "zero_point_term_to_add_eV": {"r²SCAN+rVV10": -0.02}}, {"quantity": "largest rise", "definition": "Each method's own largest rise from one state to a later one, between the reactants and the products, among the states that it calculated. In r²SCAN+rVV10 it's from the adsorbed complex to the products apart.", "eV": {"r²SCAN+rVV10": 1.23, "HSE06-D3(BJ)": 1.2, "rev-vdW-DF2": 1.08, "RPBE": 0.49, "ωB97M-V": 1.15}, "agreement": "The slab's 4 methods with dispersion span 0.15 eV, or 12% of r²SCAN+rVV10's value."}, {"quantity": "adsorption energy", "definition": "The energy of the adsorbed complex less that of the reactants apart. It's negative where the gas binds, before it reacts. Only places near the reacting sites were searched.", "eV": {"r²SCAN+rVV10": -1.33, "HSE06-D3(BJ)": -1.22, "rev-vdW-DF2": -1.13, "RPBE": -0.65, "ωB97M-V": -1.28}, "agreement": "The slab's 4 methods with dispersion agree on the sign, and span 0.20 eV, or 15% of r²SCAN+rVV10's value. RPBE, without dispersion, has the same sign as r²SCAN+rVV10.", "zero_point_term_to_add_eV": {"r²SCAN+rVV10": 0.1}}, {"quantity": "reaction energy", "definition": "The energy of the products apart less that of the reactants apart. It's negative where the step releases energy. The surface after was relaxed from this path's end, and may not be in its lowest form.", "eV": {"r²SCAN+rVV10": -0.1, "HSE06-D3(BJ)": -0.03, "rev-vdW-DF2": -0.05, "RPBE": -0.41, "ωB97M-V": -0.13}, "agreement": "The slab's 4 methods with dispersion agree on the sign, and span 0.10 eV. RPBE, without dispersion, has the same sign as r²SCAN+rVV10."}, {"quantity": "reaction energy to the lowest product found", "definition": "The same equation's energy, to the lowest product of a separate search over sites and conformers, which a learned potential proposed and DFT relaxed. No path to that product was calculated. This case's series take this value. Its route or site, before it relaxed: at the grafted In, with the molecule's hydrogen going straight to the NMe₂. In it In138 is bonded to O132, O157, N140 and O126; O157 is bonded to H159 and In138.", "eV": {"r²SCAN+rVV10": -0.16, "HSE06-D3(BJ)": -0.09, "rev-vdW-DF2": -0.1, "RPBE": -0.4, "ωB97M-V": -0.19}, "agreement": "The slab's 4 methods with dispersion agree on the sign, and span 0.10 eV, or 62% of r²SCAN+rVV10's value. RPBE, without dispersion, has the same sign as r²SCAN+rVV10."}, {"quantity": "reaction energy before anything leaves", "definition": "The energy of the path's end less that of the reactants apart.", "eV": {"r²SCAN+rVV10": -0.97, "HSE06-D3(BJ)": -0.8, "rev-vdW-DF2": -0.78, "RPBE": -0.35, "ωB97M-V": -0.92}, "agreement": "The slab's 4 methods with dispersion agree on the sign, and span 0.19 eV, or 20% of r²SCAN+rVV10's value. RPBE, without dispersion, has the same sign as r²SCAN+rVV10.", "zero_point_term_to_add_eV": {"r²SCAN+rVV10": 0.16}}, {"quantity": "desorption energy of what leaves", "definition": "The energy of the products apart less that of the path's end. It includes the surface's relaxation afterwards, and no barrier to it was searched for.", "eV": {"r²SCAN+rVV10": 0.88, "HSE06-D3(BJ)": 0.78, "rev-vdW-DF2": 0.73, "RPBE": -0.06, "ωB97M-V": 0.79}, "agreement": "The slab's 4 methods with dispersion agree on the sign, and span 0.15 eV, or 17% of r²SCAN+rVV10's value. RPBE, without dispersion, has the opposite sign to r²SCAN+rVV10."}], "notes": ["Where two minima follow each other on the path, the saddle between them wasn't located. They can differ in conformation or in bonding.", "No rate is given, since the barrier or the vibrations that were calculated don't support one."], "states": {"about": "All of these are r²SCAN+rVV10's, unless a key names another method. An atom's number is its place in the cell, and a bonded neighbour is any atom within about 1.3 times the sum of the covalent radii, which at a saddle can be a mere contact. Energies count from the surface before the step, with any arriving gas far away. An imaginary wavenumber is from DFT's curvature along a direction that the optimiser's model gave, so its size is a lower limit. Stiff vibrations are the harmonic ones above 1300 cm⁻¹, of the atoms around the reacting bonds alone. A slab's gap and edges are those of the whole thin slab at its k-points, surface states and underside included, so they aren't the material's own. Where a molecule has no bound empty level, its LUMO is a state of its box. The dipole is the whole cell's, and is positive where its positive end is on top.", "in_order": [{"state": "the surface before the step", "is": "a minimum", "lengths_Å": {"H135–N149": 1.69, "O129–H135": 1.02, "In138–N149": 2.1}, "stiff_vibrations_per_cm": [2618], "bonded_neighbours_Å": {"O129": "H135 1.02, In116 2.26, In108 2.29, In106 2.32", "H135": "O129 1.02", "In138": "O132 2.03, O126 2.13, N149 2.10, N140 2.14", "N149": "C148 1.46, C150 1.46, In138 2.10"}, "bader_charges_e": {"O129": -1.3, "H135": 0.6, "In138": 1.68, "N149": -1.16}, "gap_eV": {"r²SCAN+rVV10": 1.25, "HSE06-D3(BJ)": 2.13}, "band_edges_from_the_vacuum_eV": {"r²SCAN+rVV10": {"highest_filled": -5.27, "lowest_empty": -4.02}, "HSE06-D3(BJ)": {"highest_filled": -5.87, "lowest_empty": -3.74}}, "dipole_e_Å": -0.06}, {"state": "the arriving gas", "is": "a molecule of H₂O", "lengths_Å": {"O157–H158": 0.96}, "stiff_vibrations_per_cm": [1642, 3811, 3913], "bonded_neighbours_Å": {"O157": "H158 0.96, H159 0.96", "H158": "O157 0.96"}, "bader_charges_e": {"O157": -1.13, "H158": 0.57}, "homo_lumo_gap_eV": {"r²SCAN+rVV10": 7.22, "HSE06-D3(BJ)": 7.97}}, {"state": "the adsorbed complex", "is": "a minimum off the path, the lowest that was found with the gas whole, which may lie at another site", "energy_eV": -1.33, "lengths_Å": {"O157–H158": 0.97, "O157–In103": 2.31, "H159–O132": 1.57}, "stiff_vibrations_per_cm": [1663, 2578, 2770, 3697], "bonded_neighbours_Å": {"In103": "O101 2.12, O120 2.14, O100 2.20, O97 2.21, O79 2.25, O157 2.31", "O132": "In138 2.05, In117 2.10", "O157": "H158 0.97, H159 1.03, In103 2.31", "H158": "O157 0.97", "H159": "O157 1.03"}, "bader_charges_e": {"In103": 1.96, "O132": -1.29, "O157": -1.24, "H158": 0.59, "H159": 0.65, "sum over the atoms from the gas": 0.0}, "gap_eV": {"r²SCAN+rVV10": 1.43, "HSE06-D3(BJ)": 2.31}, "dipole_e_Å": 0.1, "other_bonds_since_the_reactants": "In103–O157 formed"}, {"state": "the path's start", "is": "a minimum", "energy_eV": -0.74, "lengths_Å": {"In138–O157": 5.97, "H158–O129": 5.7, "H135–N149": 1.68, "O157–H158": 0.98, "O129–H135": 1.03, "In138–N149": 2.1}}, {"state": "saddle 1", "is": "a saddle", "energy_eV": -0.68, "lengths_Å": {"In138–O157": 5.88, "H158–O129": 5.68, "H135–N149": 1.3, "O157–H158": 0.97, "O129–H135": 1.21, "In138–N149": 2.15}, "angles_deg": {"H158–O157–In138": 119, "N149–In138–O157": 63, "O157–H158–O129": 44, "H135–O129–H158": 84, "O129–H135–N149": 176, "In138–N149–H135": 102}, "imaginary_wavenumber_per_cm": 731, "stiff_vibrations_per_cm": [1478, 1538, 1705, 3488, 3583], "bonded_neighbours_Å": {"O129": "H135 1.21, In116 2.24, In108 2.26, In106 2.27", "H135": "O129 1.21, N149 1.30", "In138": "O132 2.03, O126 2.12, N140 2.13, N149 2.15", "N149": "H135 1.30, C150 1.47, C148 1.47, In138 2.15", "O157": "H158 0.97, H159 0.98", "H158": "O157 0.97"}, "bader_charges_e": {"O129": -1.28, "H135": 0.56, "In138": 1.68, "N149": -1.16, "O157": -1.23, "H158": 0.6}, "gap_eV": {"r²SCAN+rVV10": 1.59, "HSE06-D3(BJ)": 2.48}, "dipole_e_Å": -0.08}, {"state": "intermediate 1", "is": "a minimum", "energy_eV": -0.75, "lengths_Å": {"In138–O157": 5.97, "H158–O129": 5.7, "H135–N149": 1.08, "O157–H158": 0.98, "O129–H135": 1.58, "In138–N149": 2.2}}, {"state": "intermediate 2", "is": "a minimum", "energy_eV": -0.57, "lengths_Å": {"In138–O157": 3.6, "H158–O129": 1.54, "H135–N149": 1.05, "O157–H158": 1.03, "O129–H135": 3.09, "In138–N149": 2.21}}, {"state": "saddle 2", "is": "a saddle", "energy_eV": -0.56, "lengths_Å": {"In138–O157": 3.12, "H158–O129": 1.51, "H135–N149": 1.03, "O157–H158": 1.03, "O129–H135": 3.38, "In138–N149": 2.22}, "angles_deg": {"H158–O157–In138": 89, "N149–In138–O157": 59, "O157–H158–O129": 175, "H135–O129–H158": 32, "O129–H135–N149": 125, "In138–N149–H135": 95}, "imaginary_wavenumber_per_cm": 38, "stiff_vibrations_per_cm": [1537, 1679, 2468, 3160, 3790], "bonded_neighbours_Å": {"O129": "In116 2.18, In108 2.21, In106 2.22", "H135": "N149 1.03", "In138": "O132 2.00, O126 2.08, N140 2.13, N149 2.22", "N149": "H135 1.03, C148 1.47, C150 1.48, In138 2.22", "O157": "H159 0.96, H158 1.03", "H158": "O157 1.03"}, "bader_charges_e": {"O129": -1.29, "H135": 0.48, "In138": 1.73, "N149": -1.14, "O157": -1.26, "H158": 0.64}, "gap_eV": {"r²SCAN+rVV10": 1.61, "HSE06-D3(BJ)": 2.51}, "dipole_e_Å": 0.42}, {"state": "the path's end", "is": "a minimum", "energy_eV": -0.97, "lengths_Å": {"In138–O157": 2.13, "H158–O129": 1.01, "H135–N149": 1.02, "O157–H158": 1.66, "O129–H135": 3.85, "In138–N149": 2.41}, "stiff_vibrations_per_cm": [1482, 2948, 3435, 3795], "bonded_neighbours_Å": {"O129": "H158 1.01, In116 2.25, In108 2.29, In106 2.32", "H135": "N149 1.02", "In138": "O132 2.07, O157 2.13, O126 2.13, N140 2.18, N149 2.41", "N149": "H135 1.02, C148 1.47, C150 1.47, In138 2.41", "O157": "H159 0.96, In138 2.13", "H158": "O129 1.01"}, "bader_charges_e": {"O129": -1.31, "H135": 0.41, "In138": 1.8, "N149": -1.09, "O157": -1.23, "H158": 0.63}, "gap_eV": {"r²SCAN+rVV10": 1.26, "HSE06-D3(BJ)": 2.13}, "dipole_e_Å": 0.11}, {"state": "the surface after the step", "is": "a minimum", "lengths_Å": {"In138–O157": 2.04, "H158–O129": 0.99, "O157–H158": 1.82}, "stiff_vibrations_per_cm": [3348, 3857], "bonded_neighbours_Å": {"O129": "H158 0.99, In116 2.27, In108 2.30, In106 2.34", "In138": "O132 2.02, O157 2.04, O126 2.12, N140 2.13", "O157": "H159 0.96, In138 2.04", "H158": "O129 0.99"}, "bader_charges_e": {"O129": -1.3, "In138": 1.76, "O157": -1.21, "H158": 0.63}, "gap_eV": {"r²SCAN+rVV10": 1.51, "HSE06-D3(BJ)": 2.4}, "band_edges_from_the_vacuum_eV": {"r²SCAN+rVV10": {"highest_filled": -5.56, "lowest_empty": -4.05}, "HSE06-D3(BJ)": {"highest_filled": -6.16, "lowest_empty": -3.76}}, "dipole_e_Å": -0.08}, {"state": "the leaving gas", "is": "a molecule of C₂H₇N", "lengths_Å": {"H135–N149": 1.01}, "stiff_vibrations_per_cm": [1476, 3516], "bonded_neighbours_Å": {"H135": "N149 1.01", "N149": "H135 1.01, C148 1.45, C150 1.45"}, "bader_charges_e": {"H135": 0.34, "N149": -1.03}, "homo_lumo_gap_eV": {"r²SCAN+rVV10": 5.15, "HSE06-D3(BJ)": 5.6}}]}, "structures": {"about": "Positions in Å of the reacting groups and the atoms that hold them, with the vacuum along +z. The slab is periodic in its plane, so two bonded atoms may be printed a cell apart. The minima and saddles are r²SCAN+rVV10's.", "the path's start": "In106 -3.70 12.21 14.02; In108 -7.21 12.42 14.27; In116 -5.56 9.35 14.49; O126 -3.36 14.10 14.85; O129 -5.44 11.44 15.34; O132 -5.53 15.33 16.34; H135 -5.12 11.74 16.26; In138 -3.87 14.31 16.92; N140 -2.30 15.75 16.98; C148 -5.46 12.39 18.62; N149 -4.39 12.39 17.62; C150 -3.31 11.48 17.99; H151 -5.91 11.39 18.69; H152 -5.10 12.65 19.63; H153 -6.24 13.09 18.34; H154 -2.84 11.73 18.95; H155 -3.71 10.46 18.08; H156 -2.55 11.47 17.20; O157 -9.75 13.33 17.18; H158 -10.31 14.02 16.77; H159 -8.89 13.59 16.81", "saddle 1": "In106 -3.72 12.20 14.02; In108 -7.18 12.41 14.29; In116 -5.56 9.37 14.50; O126 -3.35 14.10 14.84; O129 -5.42 11.45 15.33; O132 -5.52 15.34 16.34; H135 -5.01 11.86 16.39; In138 -3.87 14.30 16.88; N140 -2.27 15.69 17.02; C148 -5.61 12.37 18.45; N149 -4.50 12.34 17.49; C150 -3.45 11.40 17.89; H151 -6.08 11.38 18.50; H152 -5.28 12.64 19.46; H153 -6.37 13.08 18.13; H154 -3.01 11.66 18.86; H155 -3.88 10.39 17.97; H156 -2.67 11.37 17.13; O157 -9.66 13.35 17.24; H158 -10.27 14.00 16.83; H159 -8.83 13.63 16.81", "saddle 2": "In106 -3.75 12.19 14.08; In108 -7.16 12.39 14.25; In116 -5.56 9.39 14.51; O126 -3.33 14.09 14.94; O129 -5.46 11.43 15.27; O132 -5.46 15.34 16.46; H135 -4.18 12.35 18.27; In138 -3.73 14.47 16.95; N140 -2.19 15.94 16.99; C148 -3.21 13.32 19.79; N149 -3.28 12.85 18.40; C150 -2.13 12.00 18.03; H151 -3.10 12.47 20.48; H152 -2.36 13.99 19.91; H153 -4.13 13.85 20.04; H154 -1.21 12.57 18.18; H155 -2.10 11.11 18.66; H156 -2.19 11.72 16.97; O157 -5.84 12.27 17.64; H158 -5.70 11.88 16.69; H159 -6.41 13.04 17.51", "the path's end": "In106 -3.71 12.22 14.03; In108 -7.20 12.43 14.25; In116 -5.56 9.34 14.49; O126 -3.34 14.07 14.92; O129 -5.46 11.43 15.33; O132 -5.49 15.35 16.40; H135 -3.12 12.16 18.29; In138 -3.80 14.30 16.99; N140 -2.42 15.99 16.92; C148 -2.32 13.36 19.71; N149 -2.39 12.88 18.33; C150 -1.12 12.30 17.86; H151 -1.97 12.57 20.39; H152 -1.62 14.19 19.77; H153 -3.30 13.69 20.03; H154 -0.37 13.08 17.81; H155 -0.77 11.52 18.55; H156 -1.27 11.88 16.86; O157 -4.99 12.65 17.62; H158 -5.30 11.75 16.27; H159 -5.87 13.03 17.74"}, "notes_on_the_results": {"doubts": ["The path's start lies 0.59 eV above the adsorbed complex. No path up to it was converged, so a higher saddle may lie there. Or a much easier way may start from that complex.", "In the adsorbed complex, from which the barrier counts, the gas is bonded to In103 and not to the reacting site. It binds there by 1.33 eV in r²SCAN+rVV10, so much of that value may be its release, and not the reaction's own barrier."]}, "run_times": ["search for the lowest product with the learned potential PET-MAD and D3(BJ), 2 runs (159 to 166 atoms): 581 to 967 s each on 16 vCPUs (AMD EPYC).", "first guesses at the step's saddles with the learned potential PET-MAD and D3(BJ), 2 runs (159 to 166 atoms): 848 to 938 s each on 16 vCPUs (AMD EPYC).", "relaxations with a learned potential, and not DFT, 3 runs (149 to 159 atoms): 44 to 80 s each on one shared H100.", "checks of the proposed structures with the learned potential PET-MAD and D3(BJ), 3 runs (159 to 166 atoms): 84 to 325 s each on 8 vCPUs (AMD EPYC).", "r²SCAN+rVV10 relaxation in our DFT code, with the learned potential PET-MAD choosing the steps, 14 runs (138 to 159 atoms): 72 to 531 s each on 16 vCPUs (AMD EPYC, Intel Xeon).", "r²SCAN+rVV10 single point in our DFT code, with a search for lower electronic states, 20 runs (138 to 159 atoms): 74 to 284 s each on 16 vCPUs (AMD EPYC, Intel Xeon, Intel Xeon 6975P-C).", "r²SCAN+rVV10 relaxation of a molecule in our DFT code, with the learned potential PET-MAD choosing the steps (28 atoms): 374 s on 16 vCPUs (Intel Xeon).", "r²SCAN+rVV10 single point of a molecule in our DFT code, with a search for lower electronic states (28 atoms): 30 s on 16 vCPUs (AMD EPYC).", "search for the step's paths with the learned potential PET-MAD and D3(BJ) (159 atoms): 9,867 s on 16 vCPUs (AMD EPYC).", "searches for saddles and their ends with a learned potential, and not DFT, 3 runs (159 atoms): 13 to 369 s each on one shared H100.", "turning groups about their bonds, with no energies: 2 s on 4 vCPUs (Intel Xeon).", "r²SCAN+rVV10 relaxation of a molecule in our DFT code, with the learned potential PET-MAD choosing the steps, 3 runs (3 to 10 atoms): 12 to 80 s each on 8 vCPUs (AMD EPYC, Intel Xeon).", "r²SCAN+rVV10 single point of a molecule in our DFT code, with a search for lower electronic states, 3 runs (3 to 10 atoms): 15 to 72 s each on 8 vCPUs (AMD EPYC, Intel Xeon).", "r²SCAN+rVV10 search for saddles and their ends in our DFT code, with the learned potential PET-MAD choosing the steps (159 atoms): 2,181 s on 16 vCPUs (Intel Xeon).", "rev-vdW-DF2 single point in our DFT code, with a search for lower electronic states, 2 runs (149 to 156 atoms): 134 to 145 s each on 16 vCPUs (AMD EPYC, Intel Xeon).", "RPBE single point in our DFT code, with a search for lower electronic states, 2 runs (149 to 156 atoms): 77 to 191 s each on 16 vCPUs (Intel Xeon).", "HSE06-D3(BJ) single point in our DFT code, with a search for lower electronic states, 2 runs (149 to 156 atoms): 23 to 24 s each on one H100.", "ωB97M-V single point in our DFT code, with a search for lower electronic states, 2 runs (149 to 156 atoms): 42 to 43 s each on one H100.", "rev-vdW-DF2 single point of a molecule in our DFT code, with a search for lower electronic states, 2 runs (3 to 10 atoms): 11 to 65 s each on 8 vCPUs (AMD EPYC, Intel Xeon).", "RPBE single point of a molecule in our DFT code, with a search for lower electronic states, 2 runs (3 to 10 atoms): 6 to 32 s each on 8 vCPUs (AMD EPYC, Intel Xeon).", "HSE06-D3(BJ) single point of a molecule in our DFT code, with a search for lower electronic states, 2 runs (3 to 10 atoms): 12 to 65 s each on 8 vCPUs (AMD EPYC, Intel Xeon).", "ωB97M-V single point of a molecule in our DFT code, with a search for lower electronic states, 2 runs (3 to 10 atoms): 34 to 161 s each on 8 vCPUs (AMD EPYC, Intel Xeon).", "rev-vdW-DF2 single points on 5 structures in our DFT code, with a search for lower electronic states (159 atoms): 587 s on 16 vCPUs (AMD EPYC).", "RPBE single points on 5 structures in our DFT code, with a search for lower electronic states (159 atoms): 579 s on 16 vCPUs (Intel Xeon).", "HSE06-D3(BJ) single points on 5 structures in our DFT code, with a search for lower electronic states (159 atoms): 110 s on one H100.", "ωB97M-V single points on 5 structures in our DFT code, with a search for lower electronic states (159 atoms): 204 s on one H100.", "r²SCAN+rVV10 force constants by finite differences in our DFT code, 6 runs (149 to 159 atoms): 798 to 1,841 s each on 16 vCPUs (AMD EPYC, Intel Xeon).", "r²SCAN+rVV10 force constants by finite differences in our DFT code, 2 runs (3 to 10 atoms): 35 to 250 s each on 8 vCPUs (AMD EPYC, Intel Xeon)."]}